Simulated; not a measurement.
{"formula": "Rb2PbCr2O8", "space_group": "R-3m", "property": "effective masses", "method": {"name": "r²SCAN without spin–orbit coupling or phonons, as the bare bands' conductivity masses, averaged over each edge's carriers at 300 K", "program": "The DFT code and BoltzTraP2 26.3.1"}, "notes": ["A carrier's mass is the harmonic mean over directions.", "The distance to the next band is the least at one k-point, among the states within 0.1 eV of the edge.", "Spin–orbit coupling on its heavy atoms can change the masses markedly.", "Values are capped at 50 mₑ. A heavier mass is only rough, and the interpolation's noise can make it far too light.", "Coordinates of k are in the reciprocal axes of the conventional cell.", "The remaining notes are on the crystal's structure and ground state.", "In a chromate or an alkali metal's vanadate, the gap in r²SCAN can be too wide, as four were by 15 to 23% in our tests.", "With spin–orbit coupling a gap in r²SCAN is usually too narrow, so it needn't be nearer the real one than the gap without."], "caution": "Some of these results are doubtful; see the notes after them.", "structure": {"cell": {"a": 5.766, "c": 21.778}, "sites": [["Rb", "6c", 0, 0, 0.1979], ["Pb", "3a", 0, 0, 0], ["Cr", "6c", 0, 0, 0.3969], ["O", "6c", 0, 0, 0.3228], ["O", "18h", 0.1566, 0.8434, 0.5786]], "relaxed_in": "r²SCAN", "starting_structure": "a calculated one from the Materials Cloud three-dimensional crystals database, as copied in the data set Massive Atomic Diversity"}, "values": {"electron_mass_mₑ": 2.0, "electron_masses_by_direction_mₑ": {"in the ab plane": 1.3, "along c": "over 50"}, "electron_density_of_states_mass_mₑ": 5.5, "effective_density_of_conduction_states_at_300_K_per_cm3": 3.3e+20, "conduction_bottom_at": "zone-boundary point k = (0, 0, 1.5)", "distance_to_the_next_conduction_band_eV": 0.0, "hole_mass_mₑ": 6.4, "hole_masses_by_direction_mₑ": {"in the ab plane": 5.0, "along c": 13}, "hole_density_of_states_mass_mₑ": 14, "effective_density_of_valence_states_at_300_K_per_cm3": 1.3e+21, "valence_top_at": "near k = (0.31, 0.39, 0.36)", "distance_to_the_next_valence_band_eV": 0.34}, "ground_state": {"method": "r²SCAN", "program": "dft", "energy_above_hull_meV_per_atom": 0, "magnetic_order": "none"}, "notes_on_the_results": {"notes": ["Electrons, whose edge lies at the zone-boundary point k = (0, 0, 1.5): 1.33 mₑ in the ab plane and 220 along c, with a harmonic mean of 1.99. Their density-of-states mass, with all bands and valleys, is 5.52 mₑ. Two bands meet at the edge."], "on_the_method": {"known_error": "We have no test on bands as narrow as its holes', whose masses depend strongly on the functional, and whose real carriers often hop as small polarons."}}, "run_times": {"this_property": ["r²SCAN single point with band energies, 2 runs (13 atoms, 50 k-points): 5 s (bands at 2 k-points) and 12 s (bands at 32 k-points) on 4 vCPUs (AMD EPYC).", "r²SCAN single point with band energies, 4 runs (13 atoms, 50 k-points): from 5 s (bands at 119 k-points) to 13 s (bands at 320 k-points) on 16 vCPUs (AMD EPYC), summing to 39 s.", "BoltzTraP2, band interpolation and Boltzmann transport (13 atoms, 7 bands, 327 irreducible k-points): 5 s on 4 vCPUs (AMD EPYC).", "Together these used 12 vCPU-minutes."]}}